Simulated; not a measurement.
{"formula": "Ca2Au2InGa3", "space_group": "Cm", "property": "Bader charges", "method": {"name": "r²SCAN, with Bader's analysis of the density", "program": "our DFT code", "known_error": "In our tests on over 100 crystals, our DFT code's and VASP's mean charges of an element differed by 0.01 e in the median, and by about 0.3 e at most, in perchlorates, where our DFT code's match a calculation with all the electrons."}, "notes": ["A Bader charge is not an oxidation state: in a salt it's usually smaller, and in an alloy it also counts how the atoms share the space.", "Our own script averages the atoms' charges, and gives any maximum of the density on a bond between two like atoms of a non-metal or metalloid to those atoms.", "Electrons between the atoms, as in an electride, count as an atom's unless the density has a maximum there.", "The values leave out spin–orbit coupling."], "structure": {"cell": {"a": 10.442, "b": 4.509, "c": 6.995, "beta": 91.2}, "sites": [["Ca", "2a", 0, 0, 0], ["Ca", "2a", 0.1717, 0, 0.5258], ["Au", "2a", 0.2869, 0, 0.006], ["Au", "2a", 0.8776, 0, 0.5388], ["In", "2a", 0.4611, 0, 0.32], ["Ga", "2a", 0.4586, 0, 0.7173], ["Ga", "2a", 0.7075, 0, 0.8293], ["Ga", "2a", 0.7255, 0, 0.2138]], "relaxed_in": "r²SCAN", "starting_structure": "a calculated one from the Open Quantum Materials Database"}, "values": {"mean_charges_e": {"Ca": 1.39, "Au": -1.31, "In": 0.01, "Ga": -0.06}, "mean_basin_volumes_Å3": {"Ca": 13.8, "Au": 27.1, "In": 24.2, "Ga": 19.6}}, "ground_state": {"method": "r²SCAN", "program": "our DFT code", "energy_above_hull_meV_per_atom": 16, "magnetic_order": "none"}, "repeats": [{"of": "Bader's analysis", "report": ["The program critic2 divided VASP's r²SCAN density of our DFT code's structure among the atoms by Bader's method.", "Bader charges, in e, as each element's mean: Ca +1.38, Au −1.30, In +0.02 and Ga −0.06.", "Where an element's atoms differ, their charges by site are: Ga1 −0.08, Ga2 −0.03 and Ga3 −0.07."]}], "run_times": {"this_property": ["Our DFT code, r²SCAN single point with Bader charges (8 atoms, 576 k-points): 20 s on 16 vCPUs (AMD EPYC)."]}}